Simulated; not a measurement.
{"formula": "ZrO2", "space_group": "P4_2/nmc", "property": "refractive index and optical absorption", "method": {"name": "r²SCAN by independent particles, moved to HSE06's gap, without excitons, local fields, phonons or spin–orbit coupling", "program": "dft", "known_error": "In our tests on 54 crystals with direct gaps over 1.2 eV, it missed the refractive index measured below the gap by 3% on average, while Abbe numbers were about a quarter too high, and absorption near the edge was often only half the measured."}, "notes": ["The remaining notes are on the crystal's structure and ground state.", "The gap in r²SCAN is typically 20 to 30% too narrow, by our tests."], "values": {"refractive_index_at_long_wavelengths": 2.16, "electronic_permittivity": 4.66, "refractive_index_at_589_nm": 2.2, "refractive_index_at_589_nm_by_polarisation": {"across c": 2.24, "along c": 2.12}, "birefringence_at_long_wavelengths": 0.102, "birefringence_at_589_nm": 0.111, "abbe_number": 40, "onset_of_direct_absorption_at_1_per_μm_eV": 5.8, "onset_above_band_gap_eV": 0.09, "onset_of_direct_absorption_at_10_per_μm_eV": 6.02, "direct_absorption_at_589_nm_per_μm": 0, "efficiency_of_an_ideal_solar_cell_0.5_μm_thick_by_direct_absorption_percent": 0.0}, "measured": ["Measured: electronic permittivity 4.9 (tetragonal, orientation average).", "Measured: electronic permittivity 4.9 (tetragonal, average over directions).", "Measured on ZrO2 (tetragonal, P42/nmc): refractive index 2.05 (film, visible region, approximate).", "Measured on ZrO2 (baddeleyite, P21/c): size of the birefringence 0.07 (single crystal, at 589 nm)."], "structure": {"origin_choice": 2, "cell": {"a": 3.601, "c": 5.228}, "sites": [["Zr", "2a", 0.75, 0.25, 0.75], ["O", "4d", 0.25, 0.25, 0.0532]], "relaxed_in": "r²SCAN", "starting_structure": "a calculated one from the Materials Project"}, "ground_state": {"method": "r²SCAN", "program": "dft", "energy_above_hull_meV_per_atom": 27, "magnetic_order": "none"}, "notes_on_the_results": {"notes": ["Every transition is moved up by 1.09 eV, which makes the least direct gap 5.80 eV, as in HSE06. The band gap in HSE06 is 5.71 eV, and without phonons nothing is absorbed between the two.", "The transition across r²SCAN's least direct gap, at Γ, is allowed: its Kane energy 2|p|²/m is 4.6 eV, as a mean over polarisations (7.0 across c and 0.00 along c). That is summed over the 2 transitions within about 0.03 eV of the lowest.", "Some polarisation reaches 1 per μm at 5.80 eV, and at 6.17 eV all of them do, a spread of 0.37 eV. By axis, it is first reached at 5.80 eV across c and 6.17 eV along c.", "Up to 13 eV, the mean ε₂, smoothed, has peaks of 7.2 at 7.5 eV and 10 at 9.3 eV.", "The onsets share the error of HSE06's gap. In our tests on crystals other than halides to which it gave 4 to 6 eV, HSE06 missed 14 measured band gaps by 0.4 eV on average, nearly always too narrow, and 28 edges of absorption by as much, either way.", "The remaining notes are on the crystal's structure and ground state.", "The crystal lies 27 meV per atom above another structure of this formula, a measured one (COD 2300296) in space group P2_1/c."]}, "run_times": {"this_property": ["HSE06 single point with band energies (6 atoms, 72 k-points, bands at 3 k-points): 23 s on 16 vCPUs (Intel Xeon).", "r²SCAN single point with independent-particle optics, 2 runs (6 atoms, 256 k-points): 5 s (1 k-point for the optics, 22 empty bands) and 31 s (27 empty bands) on 4 vCPUs (AMD EPYC).", "Together these used 8.5 vCPU-minutes."]}}